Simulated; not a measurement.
{"fragment": "CCO", "formula": "C2O", "covered_by": "O*, 12 in the cell, or 10.7 a nm²", "face": "Mo(110)", "about": "Part of a network of reactions for the thermal atomic layer deposition of Mo on itself. The slab was cut from the crystal at rev-vdW-DF2's lattice (a = 3.149 Å), and is 6.7 Å thick, with its lowest 50% of atoms held. In rev-vdW-DF2's tests of this slab with Cl, CO and an adatom, a finer k-mesh than the energies' moved an energy of adsorption by up to 0.03 eV (1.5%), a wider cell (where the site was the same) by 0.02 eV (0.8%), and more held layers by 0.02 eV (0.9%), where the percentages are of those energies' mean size. ", "method": "Plane-wave PAW DFT in our DFT code. rev-vdW-DF2 made the structures and vibrations, from starts that learned potentials proposed, and r²SCAN+rVV10, optB88-vdW and RPBE are single points on those structures. optB88-vdW is close kin to rev-vdW-DF2, so their agreement shows little. RPBE has no dispersion, so it binds large fragments too weakly, to the slab and to each other. A star marks what is adsorbed. Energies are electronic, with no zero-point energy unless they say so. PET-MAD ran with D3 dispersion. The slab is Mo64, with its lowest 32 atoms held, in a cell of 1.12 nm² by 22.5 Å, with a dipole correction. Its k-mesh is 2×2 shifted for structures and 3×3 for energies, which are extrapolated from a Gaussian smearing of 0.2 eV. Each energy had a search for lower electronic states. rev-vdW-DF2's also tested for a magnet, and the other methods have spin only where it found one. In a bond or a structure the slab's atoms are marked (s) and the layer's (l), and z is from the slab's highest atom under the layer alone. Atoms count as bonded within 1.22 times the sum of their covalent radii plus 0.1 Å, and hollows of different stacking aren't told apart. Wavenumbers are with the slab held still, so by the reduced mass the stretch of a bond to one of its atoms is too low, by up to about half where that atom is much the lighter. The layer is held still too, so the stretch of a heavy atom's bond to one of its light atoms can be several times too low. The layer's copies are spectators, and whatever the equation names is added to them. Every structure has that same count, which stay whole on the slab but are arranged anew, and its energy is taken against the layer alone, as its own search arranged it, which needn't be the lowest way. What is added can squeeze the spectators into the rest of a small cell, which can cost more than on a wide face at this coverage. Only a metal atom that is added, bare or in a complex, may bond to spectators, and not if one of its ligands is their like. Any other bond to one counts as another species, and so as another step. Whether such a layer would form, or last at a process's temperature, isn't tested here.", "the_layer_alone_in_rev-vdW-DF2": {"copies_by_their_bonds": {"O to 3 Mo": 11, "O to 4 Mo": 1}}, "known_errors": ["Against 9 binding energies of H, O and small molecules on Ru, Rh and Ir, derived from measurements, the mean absolute error was 0.33 eV (29% of the mean size) in rev-vdW-DF2, 0.49 (43%) in r²SCAN+rVV10, 0.33 (29%) in optB88-vdW and 0.29 (25%) in RPBE. In rev-vdW-DF2, all of them were too strong. RPBE's error is mostly that of NH₃ and two alkanes, which it binds too weakly or not at all. In rev-vdW-DF2, 7 differences between them of over 0.2 eV (0.61 on average) were 25% off, and 100% had the right sign. So rev-vdW-DF2 missed our pass mark (0.2 eV and 25%, with differences under 50% off and 85% right in sign). Trends between faces are barely tested. No measured case had a halogen, a precursor or a large ligand, or was on Mo or a compound.", "No measured case had B, Si, P, a bare cluster or a C–C scission, and the error in an energy of formation grows with each atom.", "That check is of clean faces. Among spectators only two values were checked, water's binding among O on Ru and CO's barrier to burning among O on Rh (with 0.44 of a layer, against the measured 0.5), and the mean absolute error was 0.18 eV (20% of the mean size) in rev-vdW-DF2, 0.33 (37%) in r²SCAN+rVV10, 0.18 (21%) in optB88-vdW and 0.27 (30%) in RPBE. These are too few for a pass.", "A lower arrangement may exist. A fragment that is no step's reactant has seldom had such a start.", "Of 161 random states and tops on covered faces, a search twice as long from another seed found one lower by over 0.1 eV for 29 (18%), by 1.12 eV at most, and only a higher one for 25. It found one for 1 of the 2 that had none.", "In 14 random cases with no spin in the narrower cells, VASP's r²SCAN+rVV10 gave the saddles' heights over their two ends within 0.008 eV of this program's on average (1.0% of their mean size), and 0.04 eV at worst."], "search": "The learned potential PET-MAD relaxed 56 starts, and then 32 changes to the lowest. Some were set aside, as it bonded to a spectator (4 starts). Another learned potential relaxed the lowest again. DFT relaxed 5 of the proposed structures.", "reaction": "2 CH4(g) + H2O(g) → CCO* + 5 H2(g)", "its_energy_eV": {"covered": {"rev-vdW-DF2": 2.19, "r²SCAN+rVV10": 2.54, "optB88-vdW": 2.16, "RPBE": 2.84, "range": "0.68 eV, 28% of their mean size (0.38 eV without RPBE)", "signs": "agree"}, "clean": {"rev-vdW-DF2": 1.95, "r²SCAN+rVV10": 2.22, "optB88-vdW": 1.95, "RPBE": 2.77}}, "rise_from_the_clean_face_eV": {"rev-vdW-DF2": 0.25, "r²SCAN+rVV10": 0.32, "optB88-vdW": 0.21, "RPBE": 0.07, "range": "0.25 eV, 118% of their mean size (0.11 eV without RPBE)", "signs": "agree"}, "in_rev-vdW-DF2": {"bonded": "C to 4 Mo", "bonded_on_the_clean_face": "C to 3 Mo (×2); O to 1 Mo", "bonds_to_the_slab_Å": {"C1–Mo(s)": [2.15, 2.16, 2.38, 2.45]}, "own_bonds_Å": {"C1–C2": 1.33, "C2–O3": 1.16}, "bader_charge_e": -0.76, "bader_charges_e": {"C1": -0.63, "C2": 0.9, "O3": -1.03}, "work_function_eV": {"the_layer_alone": 5.94, "with_it": 6.11}, "wavenumbers_cm-1": "47 50 229 282 404 569 647 1219 2111", "to_the_nearest_spectators_Å": ["C1–O(l) 3.19", "C1–O(l) 3.21", "C1–O(l) 3.24"], "structure_Å": "C1 0.00 0.00 1.13; C2 0.01 0.01 2.46; O3 0.03 0.01 3.62; Mo(s) -0.97 -1.42 -0.16; Mo(s) -1.70 1.22 -0.02; Mo(s) 1.69 -1.19 -0.19; Mo(s) 1.02 1.39 -0.17; O(l) -3.18 0.31 1.09; O(l) 1.32 2.92 1.12; O(l) -1.44 2.90 1.10"}, "run_times": ["a search for a fragment's layers with the learned potential PET-MAD (89 atoms): 1,288 s on 16 vCPUs (AMD EPYC).", "anneals by molecular dynamics, and relaxations with a learned potential, and not DFT (76 atoms): 125 s on one shared H100.", "relaxations with a learned potential, and not DFT, 2 runs (76 to 79 atoms): 2 s each on one shared H100.", "rev-vdW-DF2 relaxation of a slab in our DFT code, 10 runs (76 to 79 atoms): 40 to 203 s each on 16 vCPUs (AMD EPYC).", "rev-vdW-DF2 single point on a slab in our DFT code, with a search for lower electronic states, 3 runs (76 to 79 atoms): 17 to 325 s each on 16 vCPUs (AMD EPYC).", "a search for a fragment's poses with the learned potential PET-MAD (67 atoms): 355 s on 16 vCPUs (AMD EPYC).", "a search for a fragment's poses among spectators with the learned potential PET-MAD (79 atoms): 334 s on 16 vCPUs (Intel Xeon).", "r²SCAN+rVV10 single point on a slab in our DFT code, with a search for lower electronic states, 2 runs (76 to 79 atoms): 117 to 237 s each on 16 vCPUs (AMD EPYC).", "optB88-vdW single point on a slab in our DFT code, with a search for lower electronic states, 2 runs (76 to 79 atoms): 35 to 52 s each on 16 vCPUs (AMD EPYC).", "RPBE single point on a slab in our DFT code, with a search for lower electronic states, 2 runs (76 to 79 atoms): 31 to 59 s each on 16 vCPUs (AMD EPYC).", "rev-vdW-DF2 force constants of an adsorbate by finite differences in our DFT code (79 atoms): 264 s on 16 vCPUs (AMD EPYC)."]}